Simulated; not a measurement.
{"formula": "MgCdSe2", "space_group": "I-42d", "property": "band gap under pressure", "method": {"name": "r²SCAN+rVV10, from cells of slightly less and more volume with the shape and atoms relaxed, at 0 K", "program": "dft", "known_error": "In our tests of r²SCAN on nine mostly stiff crystals without moments, the gap's dE/d ln V was on average 1.0 eV from the measured one and its dE/dP 7 meV per GPa, though a soft crystal's error per GPa can be many times that."}, "notes": ["The remaining notes are on the crystal's structure and ground state.", "The gap in r²SCAN+rVV10 is typically 20 to 30% too narrow, by our tests."], "values": {"gap_slope_with_pressure_meV_per_GPa": 65.4, "gap_slope_with_log_volume_eV": -3.42, "least_direct_gap_slope_with_log_volume_eV": -3.42, "hydrostatic_bulk_modulus_GPa": 52.2}, "structure": {"cell": {"a": 6.006, "c": 12.043}, "sites": [["Mg", "4a", 0, 0, 0], ["Cd", "4b", 0, 0, 0.5], ["Se", "8d", 0.2376, 0.25, 0.125]], "relaxed_in": "r²SCAN+rVV10", "starting_structure": "a calculated one from the Alexandria database"}, "ground_state": {"method": "r²SCAN+rVV10", "program": "dft", "energy_above_hull_meV_per_atom": 13, "band_gap_eV": 2.11, "magnetic_order": "none"}, "notes_on_the_results": {"notes": ["With 2% less and more volume (steps of 0.02 in ln V), and the shape and atoms relaxed, the pressure changes by +1.09 and −1.00 GPa, which is a bulk modulus of 52.2 GPa. Each 1% of volume changes a by 0.34% and c by 0.31%.", "The r²SCAN+rVV10 gap changes by +69 meV when squeezed and by −68 meV when stretched, so dE/d ln V is −3.42 eV and dE/dP is 65.4 meV per GPa.", "The gap stays direct, so the least direct gap has nearly the same slope."]}, "run_times": {"this_property": ["r²SCAN+rVV10 relaxation in a fixed cell, 5 runs (8 atoms, 200 k-points): from 7 s (1 step) to 12 s (3 steps) on 16 vCPUs (AMD EPYC), summing to 48 s.", "r²SCAN+rVV10 single point with band energies, 3 runs (8 atoms, 75 k-points): from 12 s (bands at 37 k-points) to 12 s (bands at 31 k-points) on 4 vCPUs (AMD EPYC), summing to 36 s.", "Together these used 15 vCPU-minutes."]}}